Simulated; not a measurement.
{"formula": "Sr2YPd4Ga3", "space_group": "P-4m2", "property": "orbital make-up of the electronic states", "method": {"name": "r²SCAN, with Löwdin's projections of the states", "program": "our DFT code", "known_error": "In our tests on 61 crystals, our DFT code and VASP agreed within 0.05 eV on a centre and 1 point on a share nine times in ten, but another choice of orbitals often changes a share by 10 to 60% of itself, and typically moves a centre by 0.1 eV, or by 0.3 for an early metal's d and 0.7 for a metal's p."}, "notes": ["Our DFT code projects the states on free atoms' orbitals, made orthogonal by Löwdin's method, and our own script averages over energy, so counts and shares are approximate.", "A shell's centre is the mean energy of the middle 80% of its filled states, over all its element's atoms, and its marks are the means around their 10% and 90% points. Its count includes its share of the bonds, so a formally empty shell has one too.", "Energies are from the Fermi level, and states are counted down to −12 eV, or −17 for Y 4d, Ga 4s and Ga 4p. A shell may have gaps between its marks, so its centre is a mean and needn't be a level. Weight in a distant band can pull a mark far out, and the centre too.", "Densities of states are of both spins, and are converged to about 5%, except beside narrow peaks and in dips. Those at the Fermi level are averaged over about 0.1 eV, so beside a steep edge they take in its tail.", "The rest of the states lies in shells that aren't named, such as most elements' outer s, or in no orbital, as between the atoms. Most metals' empty p shells aren't projected on, so their neighbours' counts and shares take in part of that weight.", "The empty d shell of Sr is projected on for the shares, and not for the counts.", "The d shells of Sr and Y are wide enough to take in part of the neighbours' states, so their weight in the filled states and at the Fermi level can be too high."], "values": {"filled_shells": {"Y 4d": {"electrons_per_atom": 2.0, "centre_eV": -2.32, "lower_mark_eV": -5.3, "upper_mark_eV": -0.2}, "Pd 4d": {"electrons_per_atom": 9.4, "centre_eV": -3.33, "lower_mark_eV": -4.3, "upper_mark_eV": -2.4}, "Ga 4s": {"electrons_per_atom": 1.3, "centre_eV": -6.44, "lower_mark_eV": -7.8, "upper_mark_eV": -1.7}, "Ga 4p": {"electrons_per_atom": 2.4, "centre_eV": -2.41, "lower_mark_eV": -4.5, "upper_mark_eV": -0.3}}, "states_at_the_fermi_level_per_eV_per_atom": 0.58, "mean_states_per_eV_per_atom_in_ranges_from_the_fermi_level": {"−1.5 to 0 eV": 0.41, "−0.3 to 0 eV": 0.6, "0 to 0.3 eV": 0.6, "0 to 1.5 eV": 0.55}, "shares_at_the_fermi_level_percent": {"Ga 4p": 35, "Pd 4d": 17, "Sr 4d": 17, "Y 4d": 16, "Ga 4s": 2, "the rest": 12}, "states_at_the_fermi_level_per_eV_per_atom_of_its_element": {"Sr 4d": 0.5, "Y 4d": 0.96, "Pd 4d": 0.25, "Ga 4s": 0.042, "Ga 4p": 0.68}}, "structure": {"cell": {"a": 4.395, "c": 11.117}, "sites": [["Sr", "2g", 0, 0.5, 0.2732], ["Y", "1a", 0, 0, 0], ["Pd", "1c", 0.5, 0.5, 0.5], ["Pd", "1d", 0, 0, 0.5], ["Pd", "2g", 0, 0.5, 0.8442], ["Ga", "1b", 0.5, 0.5, 0], ["Ga", "2g", 0, 0.5, 0.614]], "relaxed_in": "r²SCAN", "starting_structure": "a calculated one from the Alexandria database"}, "ground_state": {"method": "r²SCAN", "program": "our DFT code", "energy_above_hull_meV_per_atom": 57, "magnetic_order": "none"}, "notes_on_the_results": {"notes": ["Within 1.5 eV of the Fermi level the density of states, per eV and atom and averaged over about 0.1 eV, is highest (0.67) at +1.15 eV. Within 1.5 eV of the Fermi level it is lowest (0.21) at −1.00 eV."]}, "run_times": {"this_property": ["Our DFT code, r²SCAN single point with density of states, 2 runs (10 atoms, 256 k-points, 1,350-point k-mesh for the density of states): 38 to 46 s each on 16 vCPUs (AMD EPYC).", "Of these, the runs added for the analysis of the shells (methods run: r²SCAN) used 10 vCPU-minutes.", "Of these, the runs added for the analysis of the Fermi level (methods run: r²SCAN) used 12 vCPU-minutes.", "A calculation may also rest on runs that weren't added for it."]}}